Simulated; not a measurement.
{"formula": "NiPt2F11", "space_group": "Ibam", "property": "orbital make-up of the electronic states", "method": {"name": "r²SCAN+U+rVV10 (U = 2.4 eV on Ni), with Löwdin's projections of the states", "program": "our DFT code", "known_error": "In our tests on eleven compounds of Cr to Ni, VASP's U, which acts on other orbitals than our DFT code's, gave the d states 1 to 9 points more of the valence edge, in one made the lowest empty state another band's, and moved the d states' centre up by up to 0.4 eV and the anion's p down by up to 0.6 in the five where those were compared, while another choice of orbitals often changes a share by 10 to 60% of itself."}, "notes": ["Our DFT code projects the states on free atoms' orbitals, made orthogonal by Löwdin's method, and our own script averages over energy, so counts and shares are approximate.", "A shell's centre is the mean energy of the middle 80% of its filled states, over all its element's atoms, and its marks are the means around their 10% and 90% points. Its count includes its share of the bonds, so a formally empty shell has one too.", "What a shell has below the lowest energy that is counted, as in the 2s bands of N, O and F, is left out, so its count can be short.", "Energies are from the Fermi level, and states are counted down to −12 eV. A shell may have gaps between its marks, so its centre is a mean and needn't be a level. Weight in a distant band can pull a mark far out, and the centre too.", "The U lowers the filled states of the shell that it acts on and raises the empty ones, so these figures depend on its size.", "Densities of states are of both spins, and are converged to about 5%, except beside narrow peaks and in dips. Those at the Fermi level are averaged over about 0.1 eV, so beside a steep edge they take in its tail.", "The rest of the states lies in shells that aren't named, such as most elements' outer s, or in no orbital, as between the atoms. Most metals' empty p shells aren't projected on, so their neighbours' counts and shares take in part of that weight.", "These states are calculated without spin–orbit coupling, which would split Pt 5d.", "The remaining notes are on the crystal's structure and ground state.", "r²SCAN+U+rVV10 can choose the wrong magnetic order, or give one to a crystal that really has none."], "caution": "The crystal's structure or ground state is in some doubt; see the notes after the results.", "values": {"filled_shells": {"Ni 3d": {"electrons_per_atom": 8.1, "centre_eV": -3.49, "lower_mark_eV": -5.8, "upper_mark_eV": -1.9}, "Pt 5d": {"electrons_per_atom": 7.2, "centre_eV": -3.85, "lower_mark_eV": -7.1, "upper_mark_eV": -0.2}, "F 2p": {"electrons_per_atom": 5.5, "centre_eV": -3.51, "lower_mark_eV": -6.5, "upper_mark_eV": -1.2}}, "states_at_the_fermi_level_per_eV_per_atom": 0.64, "mean_states_per_eV_per_atom_in_ranges_from_the_fermi_level": {"−1.5 to 0 eV": 0.52, "−0.3 to 0 eV": 1.02, "0 to 0.3 eV": 0.25, "0 to 1.5 eV": 0.05}, "shares_at_the_fermi_level_percent": {"F 2p": 53, "Pt 5d": 45, "Ni 3d": 1, "the rest": 1}, "states_at_the_fermi_level_per_eV_per_atom_of_its_element": {"Ni 3d": 0.047, "Pt 5d": 2.01, "F 2p": 0.43}}, "structure": {"cell": {"a": 8.341, "b": 8.86, "c": 9.875}, "sites": [["Ni", "4a", 0, 0, 0.25], ["Pt", "8j", 0.1789, 0.3469, 0], ["F", "4d", 0.5, 0, 0], ["F", "8j", 0.1706, 0.6965, 0], ["F", "16k", 0.0715, 0.2378, 0.1395], ["F", "16k", 0.1954, 0.0431, 0.3661]], "relaxed_in": "r²SCAN+U+rVV10 (U = 2.4 eV on Ni)", "starting_structure": "a calculated one from the Alexandria database"}, "ground_state": {"method": "r²SCAN+U+rVV10", "program": "our DFT code", "energy_above_hull_meV_per_atom": 161, "magnetic_order": "ferromagnetic", "kind_of_order_is_decided_in_this_method": false}, "notes_on_the_results": {"notes": ["Within 1.5 eV of the Fermi level the density of states, per eV and atom and averaged over about 0.1 eV, is highest (1.30) at −0.30 eV. It stays above half of that from −0.58 to −0.03 eV. Within 1.5 eV of the Fermi level it is lowest (0.000) at +1.10 eV.", "The remaining notes are on the crystal's structure and ground state.", "Started from a learned potential's guess instead, DFT relaxes the crystal into another form, with space group C2 and 14.02 Å³ per atom, which is 55 meV per atom lower, and which the energy above the hull doesn't count.", "The magnetic order is undecided, since the lowest states are too close to rank with confidence.", "The electrons with a U may settle in several states, and this is the lowest that a search found in this cell.", "The ground state's Fermi level lies about 0.2 eV below a gap of about 1.8 eV, with 2 holes between them for every 28 atoms.", "The crystal comes out as a metal with its U, which suits insulators: a U favours moments, and an order of charges or orbitals that would open a gap can be missed."]}, "run_times": {"this_property": ["Our DFT code, r²SCAN+U+rVV10 single point with density of states (28 atoms, 6×6×6 k-mesh, 11×11×11 k-mesh for the density of states, spin-polarised): 10 min on 16 vCPUs (AMD EPYC)."]}}